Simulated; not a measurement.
{"formula": "HfCoSb", "space_group": "F-43m", "property": "infrared spectrum", "method": {"name": "r²SCAN, from the harmonic vibrations at Γ and the Born charges", "program": "our DFT code", "known_error": "In our tests of r²SCAN on 200 measured infrared and Raman lines of 41 crystals, half of the frequencies were within 1.6% and nine in ten within 7%, soft ones worst, but no intensity was compared with a measurement."}, "notes": ["By symmetry, the optical modes are 2T2, seen in both Raman and infrared spectra.", "Only a few kinds of bond are examined in naming a mode's motion, so it may also stretch others.", "The lines are at their harmonic, transverse frequencies. Stability away from Γ wasn't calculated. Intensities are areas, averaged over directions and for a mole of the formula as it's written. A relative one has the largest as 100. Only the main shares of the kinetic energy are given.", "The values leave out spin–orbit coupling.", "The remaining notes are on the crystal's structure and ground state.", "The gap in r²SCAN is typically 20 to 30% too narrow, by our tests."], "structure": {"cell": {"a": 6.028}, "sites": [["Hf", "4a", 0, 0, 0], ["Co", "4c", 0.25, 0.25, 0.25], ["Sb", "4b", 0.5, 0.5, 0.5]], "relaxed_in": "r²SCAN", "starting_structure": "a calculated one from the Open Quantum Materials Database"}, "values": {"infrared_active_lines": 2, "strongest_line_cm-1": 236, "its_intensity_km_per_mol": 1404, "total_intensity_km_per_mol": 1435, "highest_polar_longitudinal_frequency_cm-1": 287, "lines": [{"frequency_cm-1": 180, "symmetry": "T2", "relative_intensity": 2, "raman_active": true, "kinetic_energy": "Sb 53%, Hf 45%"}, {"frequency_cm-1": 236, "symmetry": "T2", "relative_intensity": 100, "raman_active": true, "kinetic_energy": "Co 82%", "motion": "stretches Co–Sb"}]}, "ground_state": {"method": "r²SCAN", "program": "our DFT code", "energy_above_hull_meV_per_atom": 0, "magnetic_order": "none"}, "repeats": [{"of": "the infrared spectrum", "report": ["The force constants were calculated again, by displacements in VASP with r²SCAN, on the first calculation's structure, with no atom relaxed again. The highest mode lies at 235 cm⁻¹. The line at 236 cm⁻¹ moves to 235. The strengths rest on Born charges from Berry phases in VASP with r²SCAN. The strongest line, at 235 cm⁻¹ and of symmetry T2, has 1399 km/mol for each formula unit. All the infrared modes together have 1437, or 26.24 km/mol for each Å³. The strongest has 97% of the whole spectrum's strength."]}], "notes_on_the_results": {"notes": ["The Born charges, as means over directions and each element's atoms, are 2.97 for Hf, −4.92 for Co and 1.94 for Sb. A flat surface's strongest phonon polariton, at which the permittivity is −1, lies at 285 cm⁻¹."]}, "run_times": {"this_property": ["Our DFT code, r²SCAN DFPT Γ-point phonons, permittivity and Born charges with their ground state (3 atoms, 7×7×7 k-mesh, further k-points of its own for the field's response): 13 s on 4 vCPUs (AMD EPYC)."]}}